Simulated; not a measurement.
{"formula": "Rh2Si", "space_group": "Pnma", "property": "formation and cohesive energy", "units": {"formation energy": "eV per atom", "cohesive energy": "eV per atom"}, "notes": ["These energies are for 0 K, without zero-point motion, and without spin–orbit coupling unless their method names it.", "The starting structure is a calculated one from the Materials Project, with 12 atoms in the primitive cell.", "Each ground state has the lowest of a few collinear magnetic orders, which needn't be the real crystal's.", "A method without structure_from relaxed the crystal itself. Its time sums all of its runs on this crystal, with any search of magnetic orders. A method with structure_from starts from that ground state, whose runs its time leaves out, and so does one with relaxed_again_from, which then relaxes the crystal by its own method. Runs on elements and free atoms, which many crystals share, are mostly left out too. Machines differ, so like runs' times can differ severalfold. K-points are counted before symmetry."], "calculated": {"learned potentials": [{"method": "MACE-MPA-0 (a learned potential that was trained on PBE), at its own relaxed structure and not DFT's", "program": "UPET 0.3.1; MACE 0.3.16; ASE 3.30", "values": {"formation energy": -0.745}, "vCPU_hours": 0.21, "longest_run": "The learned potentials MACE-MPA-0, PET-MAD, PET-OMat and PET-OMATPES, relaxation in each (5 atoms): 26 s on 4 vCPUs (AMD EPYC)", "time_is_shared_with": ["PET-MAD", "PET-OMATPES", "PET-OMat"]}, {"method": "PET-MAD (a learned potential that was trained on r²SCAN), at its own relaxed structure and not DFT's", "program": "UPET 0.3.1; MACE 0.3.16; ASE 3.30", "values": {"formation energy": -0.751}, "vCPU_hours": 0.21, "longest_run": "The learned potentials MACE-MPA-0, PET-MAD, PET-OMat and PET-OMATPES, relaxation in each (5 atoms): 26 s on 4 vCPUs (AMD EPYC)", "time_is_shared_with": ["PET-OMATPES", "PET-OMat", "MACE-MPA-0"]}, {"method": "PET-OMat (a learned potential that was trained on PBE), at its own relaxed structure and not DFT's", "program": "UPET 0.3.1; MACE 0.3.16; ASE 3.30", "values": {"formation energy": -0.727}, "vCPU_hours": 0.21, "longest_run": "The learned potentials MACE-MPA-0, PET-MAD, PET-OMat and PET-OMATPES, relaxation in each (5 atoms): 26 s on 4 vCPUs (AMD EPYC)", "time_is_shared_with": ["PET-MAD", "PET-OMATPES", "MACE-MPA-0"]}, {"method": "PET-OMATPES (a learned potential that was trained on r²SCAN), at its own relaxed structure and not DFT's", "program": "UPET 0.3.1; MACE 0.3.16; ASE 3.30", "values": {"formation energy": -0.744}, "vCPU_hours": 0.21, "longest_run": "The learned potentials MACE-MPA-0, PET-MAD, PET-OMat and PET-OMATPES, relaxation in each (5 atoms): 26 s on 4 vCPUs (AMD EPYC)", "time_is_shared_with": ["PET-MAD", "PET-OMat", "MACE-MPA-0"]}], "the local density approximation": [{"method": "LDA", "program": "our DFT code", "notes": ["Its PAW files were made for PBE, and in tests two programs' LDA formation energies typically differed by 0.01 eV per atom, and by 0.02 in oxides."], "values": {"formation energy": -0.772}, "magnetic_order": "none", "vCPU_hours": 0.2, "longest_run": "Our DFT code, LDA single point (12 atoms, 210 k-points, spin-polarised, light settings): 16 s on 4 vCPUs (AMD EPYC)"}], "GGAs": [{"method": "AM05", "program": "VASP 6.6.1", "values": {"formation energy": -0.803}, "magnetic_order": "none"}, {"method": "BLYP", "program": "our DFT code", "values": {"formation energy": -0.551}, "magnetic_order": "none", "vCPU_hours": 0.2, "longest_run": "Our DFT code, BLYP single point (12 atoms, 200 k-points, spin-polarised, light settings): 20 s on 4 vCPUs (AMD EPYC)"}, {"method": "PBE", "program": "VASP 6.6.1", "values": {"formation energy": -0.717}, "magnetic_order": "none"}, {"method": "PBE", "program": "our DFT code", "values": {"formation energy": -0.72}, "magnetic_order": "none", "vCPU_hours": 0.24, "longest_run": "Our DFT code, PBE single point (12 atoms, 210 k-points, spin-polarised, light settings): 24 s on 4 vCPUs (AMD EPYC)"}, {"method": "PBEsol", "program": "our DFT code", "values": {"formation energy": -0.775}, "magnetic_order": "none", "vCPU_hours": 0.21, "longest_run": "Our DFT code, PBEsol single point (12 atoms, 210 k-points, spin-polarised, light settings): 20 s on 4 vCPUs (AMD EPYC)"}, {"method": "PBEsol", "program": "VASP 6.6.1", "values": {"formation energy": -0.774}, "magnetic_order": "none"}, {"method": "revPBE", "program": "our DFT code", "values": {"formation energy": -0.708}, "magnetic_order": "none", "vCPU_hours": 0.22, "longest_run": "Our DFT code, revPBE single point (12 atoms, 540 k-points): 21 s on 4 vCPUs (AMD EPYC)"}, {"method": "RPBE", "program": "our DFT code", "values": {"formation energy": -0.704}, "magnetic_order": "none", "vCPU_hours": 0.22, "longest_run": "Our DFT code, RPBE single point (12 atoms, 200 k-points, spin-polarised, light settings): 20 s on 4 vCPUs (AMD EPYC)"}], "GGAs with dispersion forces": [{"method": "BEEF-vdW", "program": "VASP 6.6.1", "values": {"formation energy": -0.708}, "magnetic_order": "none"}, {"method": "optB86b-vdW", "program": "VASP 6.6.1", "values": {"formation energy": -0.7}, "magnetic_order": "none"}, {"method": "optB88-vdW", "program": "VASP 6.6.1", "values": {"formation energy": -0.636}, "magnetic_order": "none"}, {"method": "PBE+D3", "program": "our DFT code", "values": {"formation energy": -0.79}, "magnetic_order": "none", "vCPU_hours": 0.21, "longest_run": "Our DFT code, PBE+D3 single point (12 atoms, 560 k-points): 16 s on 4 vCPUs (AMD EPYC)"}, {"method": "rev-vdW-DF2", "program": "VASP 6.6.1", "values": {"formation energy": -0.699}, "magnetic_order": "none"}, {"method": "revPBE+D3", "program": "our DFT code", "values": {"formation energy": -0.847}, "magnetic_order": "none", "vCPU_hours": 0.24, "longest_run": "Our DFT code, revPBE+D3 single point (12 atoms, 210 k-points, spin-polarised, light settings): 25 s on 4 vCPUs (AMD EPYC)"}, {"method": "rVV10", "program": "VASP 6.6.1", "values": {"formation energy": -0.623}, "magnetic_order": "none"}, {"method": "vdW-DF-cx", "program": "VASP 6.6.1", "values": {"formation energy": -0.733}, "magnetic_order": "none"}, {"method": "vdW-DF2", "program": "VASP 6.6.1", "values": {"formation energy": -0.479}, "magnetic_order": "none"}, {"method": "vdW-DF3-opt2", "program": "VASP 6.6.1", "values": {"formation energy": -0.703}, "magnetic_order": "none"}, {"method": "BEEF-vdW, with its ensemble's spread", "program": "VASP 6.6.1", "relaxed_again_from": "r²SCAN", "uncertainty_of_the_calculation": {"formation energy": 0.14}, "values": {"formation energy": -0.708}}], "meta-GGAs": [{"method": "LAK", "program": "VASP 6.6.1", "values": {"formation energy": -0.721}, "magnetic_order": "none"}, {"method": "MS2", "program": "VASP 6.6.1", "values": {"formation energy": -0.67}, "magnetic_order": "none"}, {"method": "OFR2", "program": "VASP 6.6.1", "notes": ["In our tests this functional took one or more elements, which it isn't run on, to energies that seem too low by over 0.1 eV per atom. A compound could do the same."], "values": {"formation energy": -0.693}, "magnetic_order": "none"}, {"method": "revTPSS", "program": "VASP 6.6.1", "notes": ["In our tests this functional took one or more elements, which it isn't run on, to energies that seem too low by over 0.1 eV per atom. A compound could do the same."], "values": {"formation energy": -0.798}, "magnetic_order": "none"}, {"method": "r²SCAN", "program": "our DFT code", "values": {"formation energy": -0.748, "cohesive energy": 5.93}, "magnetic_order": "none", "vCPU_hours": 0.26, "longest_run": "Our DFT code, r²SCAN single point (12 atoms, 540 k-points): 20 s on 4 vCPUs (AMD EPYC)"}, {"method": "r²SCAN", "program": "VASP 6.6.1", "values": {"formation energy": -0.744, "cohesive energy": 5.91}, "magnetic_order": "none"}, {"method": "r²SCAN", "program": "ABINIT 10.8.3", "values": {"formation energy": -0.744}, "magnetic_order": "none"}, {"method": "r²SCAN+D3", "program": "our DFT code", "values": {"formation energy": -0.782}, "magnetic_order": "none", "vCPU_hours": 0.26, "longest_run": "Our DFT code, r²SCAN+D3 single point (12 atoms, 210 k-points, spin-polarised, light settings): 26 s on 4 vCPUs (AMD EPYC)"}, {"method": "r²SCAN+D4", "program": "our DFT code", "values": {"formation energy": -0.773}, "magnetic_order": "none", "vCPU_hours": 0.33, "longest_run": "Our DFT code, r²SCAN+D4 single point (12 atoms, 560 k-points): 29 s on 4 vCPUs (AMD EPYC)"}, {"method": "r²SCAN+rVV10", "program": "our DFT code", "values": {"formation energy": -0.753, "cohesive energy": 6.24}, "magnetic_order": "none", "vCPU_hours": 0.57, "longest_run": "Our DFT code, r²SCAN+rVV10 single point (12 atoms, 210 k-points, spin-polarised, light settings): 20 s on 16 vCPUs (AMD EPYC)"}, {"method": "r²SCAN-L", "program": "VASP 6.6.1", "notes": ["In our tests this functional took one or more elements, which it isn't run on, to energies that seem too low by over 0.1 eV per atom. A compound could do the same."], "values": {"formation energy": -0.641}, "magnetic_order": "none"}, {"method": "SCAN", "program": "VASP 6.6.1", "values": {"formation energy": -0.812}, "magnetic_order": "none"}], "hybrid functionals": [{"method": "B3LYP", "program": "our DFT code", "values": {"formation energy": -0.754}, "magnetic_order": "ferromagnetic", "vCPU_hours": 9.3, "longest_run": "Our DFT code, B3LYP relaxation (12 atoms, 108 k-points, spin-polarised, 7 steps): 18 min on 16 vCPUs (AMD EPYC)"}, {"method": "HSE06", "program": "our DFT code", "values": {"formation energy": -0.926}, "magnetic_order": "ferromagnetic", "vCPU_hours": 9.2, "longest_run": "Our DFT code, HSE06 relaxation (12 atoms, 108 k-points, spin-polarised, 8 steps): 17 min on 16 vCPUs (AMD EPYC)"}, {"method": "HSE06", "program": "VASP 6.6.1", "values": {"formation energy": -0.894}, "magnetic_order": "none", "notes_on_the_results": {"notes": ["Its formation energy is from fcc Rh (space group Fm-3m, ferromagnetic in the lowest state that our search found in HSE06, unlike the real metal) and Si (space group Fd-3m)."]}}, {"method": "HSE06+D3", "program": "our DFT code", "values": {"formation energy": -1.011}, "magnetic_order": "ferromagnetic", "vCPU_hours": 9.3, "longest_run": "Our DFT code, HSE06+D3 relaxation (12 atoms, 108 k-points, spin-polarised, 7 steps): 13 min on 16 vCPUs (AMD EPYC)"}, {"method": "HSEsol", "program": "our DFT code", "values": {"formation energy": -0.958}, "magnetic_order": "ferromagnetic", "vCPU_hours": 15, "longest_run": "Our DFT code, HSEsol relaxation (12 atoms, 108 k-points, spin-polarised, 8 steps): 26 min on 16 vCPUs (Intel Xeon)"}, {"method": "PBE0", "program": "our DFT code", "values": {"formation energy": -0.959}, "magnetic_order": "ferromagnetic", "vCPU_hours": 12, "longest_run": "Our DFT code, PBE0 relaxation (12 atoms, 108 k-points, spin-polarised, 6 steps): 25 min on 16 vCPUs (Intel Xeon)"}, {"method": "r²SCAN0", "program": "our DFT code", "values": {"formation energy": -1.01}, "magnetic_order": "ferromagnetic", "vCPU_hours": 14, "longest_run": "Our DFT code, r²SCAN0 relaxation (12 atoms, 108 k-points, 8 steps): 16 min on 16 vCPUs (Intel Xeon)"}, {"method": "r²SCANh", "program": "our DFT code", "values": {"formation energy": -0.853}, "magnetic_order": "ferromagnetic", "vCPU_hours": 8.6, "longest_run": "Our DFT code, r²SCANh relaxation (12 atoms, 108 k-points, spin-polarised, 5 steps): 13 min on 16 vCPUs (AMD EPYC)"}], "the RPA": [{"method": "RPA", "program": "VASP 6.6.1", "structure_from": "r²SCAN", "uncertainty_of_the_calculation": {"formation energy": 0.03, "cohesive energy": 0.18}, "notes": ["The RPA's orbitals, r²SCAN's and not PBEsol's, were chosen here partly because they matched measured energies and volumes slightly better, in tests that may have included this crystal."], "values": {"formation energy": -0.67, "cohesive energy": 5.93}}]}, "without_a_value": [{"methods": ["AFQMC on cohesion, on r²SCAN in our DFT code"], "why": "Our set-up doesn't run it: As it's set up here, AFQMC walks closed shells at one k-point, so it takes only an insulator without moments, and this crystal isn't one."}, {"methods": ["diffusion Monte Carlo on cohesion, on r²SCAN in our DFT code"], "why": "Our set-up doesn't run it: As it's set up here, diffusion Monte Carlo takes only an insulator without moments, and this crystal isn't one."}]}